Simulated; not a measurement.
{"formula": "Zr8Fe2Zn", "space_group": "C2/m", "property": "magnetic moments under pressure", "method": {"name": "r²SCAN, from cells of slightly less and more volume with the shape and atoms relaxed, at 0 K", "program": "dft", "known_error": "In our tests of r²SCAN on three strongly magnetic metals, the net moment's fall with pressure was within 12% of the measured one in two of them, but three times too small in YFe₂, and in 29 crystals whose d ln m/d ln V was 1 or more, another meta-GGA found no magnetic order in half, and typically differed by a factor of two in the rest."}, "notes": ["The remaining notes are on the crystal's structure and ground state.", "r²SCAN puts the magnetic metals Cr, Fe and Co too low in energy beside many of their compounds, so one that has been made can seem unstable, most of all where that element is among its competing phases.", "r²SCAN can give a metal moments that are too large, or that the real one lacks, and can choose the wrong order."], "structure": {"cell": {"a": 15.387, "b": 4.532, "c": 7.017, "beta": 115.67}, "sites": [["Zr", "4i", 0.0944, 0, 0.465], ["Zr", "4i", 0.1834, 0, 0.9738], ["Zr", "4i", 0.3187, 0, 0.7143], ["Zr", "4i", 0.454, 0, 0.2446], ["Fe", "4i", 0.3109, 0, 0.3593], ["Zn", "2a", 0, 0, 0]], "relaxed_in": "r²SCAN", "starting_structure": "a calculated one from the Alexandria database"}, "values": {"log_moment_slope_with_log_volume": 4.06, "hydrostatic_bulk_modulus_GPa": 90.8}, "ground_state": {"method": "r²SCAN", "program": "dft", "energy_above_hull_meV_per_atom": 122, "magnetic_order": "antiferromagnetic"}, "notes_on_the_results": {"notes": ["With 2% less and more volume (steps of 0.02 in ln V), and the shape and atoms relaxed, in the same magnetic order, the pressure changes by +1.88 and −1.75 GPa, which is a bulk modulus of 90.8 GPa. Each 1% of volume changes a by 0.32%, b by 0.36% and c by 0.24%, and the angles too.", "The integral of the spin density's size, which is 0.47 μB per atom, changes by −8.57% when squeezed and by +7.65% when stretched, so d ln m/d ln V is 4.06."]}, "run_times": {"this_property": ["r²SCAN relaxation in a fixed cell, 9 runs (22 atoms, 216 k-points, spin-polarised): from 1.7 min (2 steps) to 6.0 min (4 steps) on 16 vCPUs (Intel Xeon), summing to 26 min."]}}